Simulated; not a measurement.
{"formula": "Hf4GaC2Se", "space_group": "P-6m2", "property": "Bader charges", "method": {"name": "r²SCAN, with Bader's analysis of the density", "program": "our DFT code", "known_error": "In our tests on over 100 crystals, our DFT code's and VASP's mean charges of an element differed by 0.01 e in the median, and by about 0.3 e at most, in perchlorates, where our DFT code's match a calculation with all the electrons."}, "notes": ["Sites are numbered by element in the order of the structure's list, and are given only where an element's atoms differ by 0.05 e or more.", "A Bader charge is not an oxidation state: in a salt it's usually smaller, and in an alloy it also counts how the atoms share the space.", "Our own script averages the atoms' charges, and gives any maximum of the density on a bond between two like atoms of a non-metal or metalloid to those atoms.", "Electrons between the atoms, as in an electride, count as an atom's unless the density has a maximum there.", "The values leave out spin–orbit coupling."], "structure": {"cell": {"a": 3.356, "c": 13.161}, "sites": [["Hf", "2g", 0, 0, 0.3522], ["Hf", "2h", "1/3", "2/3", 0.1679], ["Ga", "1a", 0, 0, 0], ["C", "2i", "2/3", "1/3", 0.2608], ["Se", "1d", "1/3", "2/3", 0.5]], "relaxed_in": "r²SCAN", "starting_structure": "a calculated one from the Open Quantum Materials Database"}, "values": {"mean_charges_e": {"Hf": 1.74, "Ga": -1.09, "C": -2.29, "Se": -1.31}, "charges_of_unlike_sites_e": {"Hf1": 1.81, "Hf2": 1.68}, "mean_basin_volumes_Å3": {"Hf": 13.2, "Ga": 24.5, "C": 14.4, "Se": 22.4}}, "ground_state": {"method": "r²SCAN", "program": "our DFT code", "energy_above_hull_meV_per_atom": 21, "magnetic_order": "none"}, "run_times": {"this_property": ["Our DFT code, r²SCAN single point with Bader charges (8 atoms, 900 k-points): 42 s on 4 vCPUs (AMD EPYC)."]}}